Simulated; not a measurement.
{"formula": "Cs2NaIF6", "space_group": "P-1", "property": "band gap", "method": {"name": "HSE06, without phonons or spin–orbit coupling, but for the values that name the coupling", "program": "dft"}, "notes": ["The change that spin–orbit coupling makes to the gap is from HSE06 made self-consistent with it.", "Coordinates of k are in the reciprocal axes of the conventional cell."], "structure": {"cell": {"a": 5.845, "b": 5.954, "c": 6.805, "alpha": 110.68, "beta": 110.66, "gamma": 91.6}, "sites": [["Cs", "2i", 0.2344, 0.741, 0.4842], ["Na", "1a", 0, 0, 0], ["I", "1e", 0.5, 0.5, 0], ["F", "2i", 0.1969, 0.6647, 0.9624], ["F", "2i", 0.2169, 0.1902, 0.3762], ["F", "2i", 0.2795, 0.18, 0.904]], "relaxed_in": "r²SCAN", "starting_structure": "a calculated one from the Alexandria database"}, "values": {"band_gap_eV": 4.93, "gap_type": "indirect", "valence_top_at": "zone-boundary point k = (0, 0, 0.5)", "conduction_bottom_at": "zone-boundary point k = (0, 0.5, 0)", "least_direct_gap_eV": 5.01, "least_direct_gap_at": "zone-boundary point k = (0, 0.5, 0)", "band_gap_with_spin_orbit_eV": 4.84, "least_direct_gap_with_spin_orbit_eV": 4.94}, "ground_state": {"method": "r²SCAN", "program": "dft", "energy_above_hull_meV_per_atom": 50, "band_gap_eV": 3.75, "band_gap_with_spin_orbit_eV": 3.61, "magnetic_order": "none"}, "notes_on_the_results": {"on_the_method": {"known_error": "In our tests on ten ionic halides to which it gave 4 to 6 eV, HSE06 was 1.1 to 2.6 eV narrower than the measured band gap."}}, "run_times": {"this_property": ["HSE06 single point with band energies, 2 runs (10 atoms): 10 s (3×3×3 k-mesh, bands at 3 k-points) and 18 s (36 k-points, bands at 6 k-points) on 16 vCPUs (Intel Xeon).", "HSE06+SOC single point with band energies (10 atoms, 3×3×3 k-mesh, bands at 3 k-points): 69 s on 16 vCPUs (Intel Xeon).", "Together these used 26 vCPU-minutes."]}}